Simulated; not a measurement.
{"formula": "CsLiSO3·2H2O", "space_group": "Cm", "property": "lattice thermal conductivity", "of": {"temperature_K": 300}, "method": {"name": "the phonons' Boltzmann equation by relaxation times, with three-phonon and isotope scattering, and wave-like tunnelling between branches, on forces from r²SCAN", "program": "The DFT code and phono3py 4.13, with our own scripts for the force constants", "known_error": "In our tests near 300 K, some in PBEsol, crystals that were too anharmonic for this method or had imaginary modes came out at 0.3 to 4 times the measured value."}, "notes": ["Hydrogen's zero-point motion is large, and its effect on the force constants is left out. An element's sites are numbered in the order in which the structure lists them.", "Wavevectors q are in the reciprocal axes of the conventional cell.", "The remaining notes are on the crystal's structure and ground state.", "The gap in r²SCAN is typically 20 to 30% too narrow, by our tests."], "caution": "Some of these results are doubtful; see the notes after them.", "structure": {"cell": {"a": 11.914, "b": 5.655, "c": 4.766, "beta": 108.67}, "sites": [["Cs", "2a", 0, 0, 0], ["Li", "2a", 0.3216, 0, 0.3788], ["H", "2a", 0.5413, 0, 0.4515], ["H", "2a", 0.5417, 0, 0.7859], ["H", "4b", 0.2363, 0.1347, 0.7816], ["S", "2a", 0.7405, 0, 0.2804], ["O", "2a", 0.2247, 0, 0.6454], ["O", "2a", 0.4903, 0, 0.5781], ["O", "2a", 0.6044, 0, 0.1691], ["O", "4b", 0.2763, 0.2841, 0.1341]], "relaxed_in": "r²SCAN", "starting_structure": "a measured one from the Crystallography Open Database"}, "values": {"conductivity_W_per_m_K": null}, "ground_state": {"method": "r²SCAN", "program": "dft", "energy_above_hull_meV_per_atom": 45, "magnetic_order": "none"}, "notes_on_the_results": {"notes": ["The conductivity isn't settled, since the fitted force constants give imaginary phonons, among them one of 11i cm⁻¹ at q = (2/5, 0, −1/11) (in the Brillouin zone of Cm), moving the atoms mostly along b, with 52% of its kinetic energy on Cs, 32% on O (11% on O4) and 12% on S, so the crystal may be unstable at 0 K in this method, though the error from the fit or the k-points can be as large in a soft mode.", "With the imaginary modes simply left out, phono3py gives 0.81 W/(m K) at 300 K, as a mean over directions, with principal values from 0.53 to 0.97. That is by relaxation times and tunnelling, and without four-phonon scattering. It may be far off, and counts as no value. In our test in DFT, five real crystals with modes of up to 110i cm⁻¹ came out at 0.3 to 1.9 times their measured conductivities.", "In its harmonic spectrum, by frozen waves, a mode at Γ or on the zone's boundary is too soft, beside the calculation's noise, to be sure of its frequency or that it's real."]}, "run_times": {"this_property": ["Drawing of randomly displaced supercells: 2 s on 4 vCPUs (AMD EPYC).", "r²SCAN single point, 98 runs: from 6 s (36 atoms, 2×2×2 k-mesh) to 19 s (48 atoms, 2×2×2 k-mesh) on 4 vCPUs (AMD EPYC), summing to 19 min.", "r²SCAN single point, 48 runs: from 5 s (60 atoms, 6 k-points) to 11 s (60 atoms, 12 k-points) on 16 vCPUs (AMD EPYC), summing to 6.4 min.", "r²SCAN DFPT permittivity and Born charges with their ground state (12 atoms, 60 k-points, further k-points of its own for the field's response): 10 s on 16 vCPUs (AMD EPYC).", "phono3py, harmonic phonons, after a fit of force constants to given forces (12 atoms, 990 q-points): 4.9 min on 16 vCPUs (AMD EPYC).", "phono3py, phonon Boltzmann transport by relaxation times with three-phonon scattering, after a fit of force constants to given forces (12 atoms, 990 q-points): 12 min on 16 vCPUs (AMD EPYC).", "Together these used 7.6 vCPU-hours."]}}